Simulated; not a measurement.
{"formula": "Sc3OsC4", "space_group": "C2/m", "property": "Seebeck coefficient against doping and temperature", "of": {"carriers": "electrons"}, "method": {"name": "Boltzmann equation at a constant relaxation time, on HSE06's bands with spin–orbit coupling, as our own script fitted them to its levels and r²SCAN's", "program": "The DFT code and BoltzTraP2 26.3.1", "known_error": "In our tests on five undoped semimetals at 300 K, it had the wrong sign in two, and missed the measured coefficients by 8 to 79 μV/K, while it gave another, Fe₂VAl, a false gap of about 1 eV. In later tests with the DFT code on ScAs and WSi₂, whose bands overlap by over 1 eV, it had the right signs, and missed their small coefficients by up to 7 μV/K. Our only test on a doped crystal whose bands overlap by over 0.1 eV in r²SCAN was Cu₃SbSe₄, which is really a semiconductor, and there it missed measured coefficients by up to 370 μV/K."}, "notes": ["Each mass is that of one parabolic band with as many electrons and the same conductivity or Seebeck coefficient. Those are of the electrons alone, and count the undoped crystal's own among them.", "The values without an axis are for grains of all orientations side by side. In so low a symmetry the axes are the conductivity's principal ones, which are found anew at each doping and temperature.", "While one sign of carrier conducts, the coefficient depends on how the relaxation time changes with energy, and not on its length. The second set of values has scattering in proportion to the density of states, which in doped crystals missed measurements by more, nearly always falling short, and sometimes had the wrong sign. Among undoped semimetals it had the measured sign in CoSi, NbP, NbAs, TaAs and ScAs, but on r²SCAN's bands not in Fe₂VAl.", "Doping only moves the Fermi level in the static crystal's bands, which is crude at 10²¹ per cm³. Phonon drag and polarons are left out, and whether the crystal can be so doped or so heated isn't calculated."], "caution": "Some of these results are doubtful; see the notes after them.", "values": {"net_doping_per_cm3": [1e+18, 1e+19, 1e+20, 1e+21], "seebeck_coefficient_microvolt_per_K": {"300 K": [12, 12, 12, 13], "600 K": [24, 24, 24, 18], "900 K": [30, 30, 29, 20]}, "seebeck_coefficient_with_scattering_by_density_of_states_microvolt_per_K": {"300 K": [-15, -15, -13, 6], "600 K": [-9, -9, -8, 13], "900 K": [4, 4, 5, 20]}, "seebeck_coefficient_by_axis_microvolt_per_K": {"best conducting": {"300 K": [14, 14, 13, 15], "600 K": [28, 28, 28, 21], "900 K": [36, 36, 35, 25]}, "second": {"300 K": [5, 5, 5, 12], "600 K": [10, 10, 11, 14], "900 K": [11, 11, 11, 10]}, "third": {"300 K": [19, 18, 17, 6], "600 K": [33, 33, 31, 8], "900 K": [38, 38, 37, 14]}}, "conductivity_over_relaxation_time_1e18_per_ohm_m_s": {"300 K": [130, 130, 130, 110], "600 K": [130, 130, 130, 110], "900 K": [130, 130, 130, 120]}, "conductivity_over_relaxation_time_by_axis_1e18_per_ohm_m_s": {"best conducting": {"300 K": [260, 260, 250, 210], "600 K": [260, 260, 250, 210], "900 K": [260, 260, 260, 230]}, "second": {"300 K": [100, 100, 100, 88], "600 K": [98, 98, 98, 88], "900 K": [96, 96, 96, 90]}, "third": {"300 K": [40, 40, 39, 33], "600 K": [42, 41, 41, 36], "900 K": [44, 44, 43, 39]}}, "undoped_seebeck_coefficient_microvolt_per_K": {"300 K": 12, "600 K": 24, "900 K": 30}, "undoped_seebeck_coefficient_with_scattering_by_density_of_states_microvolt_per_K": {"300 K": -15, "600 K": -9, "900 K": 4}, "undoped_seebeck_coefficient_by_axis_microvolt_per_K": {"best conducting": {"300 K": 14, "600 K": 28, "900 K": 36}, "second": {"300 K": 5, "600 K": 10, "900 K": 11}, "third": {"300 K": 19, "600 K": 33, "900 K": 38}}, "undoped_conductivity_over_relaxation_time_1e18_per_ohm_m_s": {"300 K": 130, "600 K": 130, "900 K": 130}, "undoped_conductivity_over_relaxation_time_by_axis_1e18_per_ohm_m_s": {"best conducting": {"300 K": 260, "600 K": 260, "900 K": 260}, "second": {"300 K": 100, "600 K": 98, "900 K": 96}, "third": {"300 K": 40, "600 K": 42, "900 K": 44}}, "undoped_carriers_of_each_sign_per_cm3": {"300 K": 1e+21, "600 K": 1.1e+21, "900 K": 1.1e+21}, "fermi_level_above_the_conduction_band_bottom_eV": {"300 K": [0.53, 0.53, 0.54, 0.65], "600 K": [0.54, 0.54, 0.55, 0.65], "900 K": [0.55, 0.55, 0.56, 0.64]}, "conductivity_mass_in_electron_masses": {"300 K": [0.56, 0.56, 0.56, 0.63], "600 K": [0.58, 0.58, 0.58, 0.64], "900 K": [0.61, 0.61, 0.61, 0.68]}, "seebeck_mass_in_electron_masses": {"300 K": [0.63, 0.63, 0.61, 0.55], "600 K": [0.66, 0.66, 0.66, 0.76], "900 K": [0.74, 0.74, 0.75, 0.85]}, "overlap_of_these_bands_eV": 0.94}, "structure": {"cell": {"a": 12.795, "b": 4.465, "c": 6.703, "beta": 105.2}, "sites": [["Sc", "2a", 0, 0, 0], ["Sc", "2c", 0, 0, 0.5], ["Sc", "4i", 0.3079, 0, 0.4036], ["Sc", "4i", 0.3104, 0, 0.9056], ["Os", "4i", 0.4996, 0, 0.2648], ["C", "8j", 0.1276, 0.1613, 0.3151], ["C", "8j", 0.1287, 0.1608, 0.813]], "relaxed_in": "r²SCAN", "starting_structure": "a measured one from the Crystallography Open Database"}, "ground_state": {"method": "r²SCAN", "program": "dft", "energy_above_hull_meV_per_atom": 0, "magnetic_order": "none"}, "notes_on_the_results": {"notes": ["The bands are r²SCAN's, corrected by a fit to HSE06's own levels at 54 k-points. Near the edges the fit misses a point that is left out of it by about 20 meV, on average.", "The bands have an overlap of 0.94 eV, against an overlap of 0.95 eV in r²SCAN with spin–orbit coupling. A narrow gap or an overlap can change much with the method, and these results with it. HSE06 was made self-consistent on a thin k-mesh, which can widen a narrow gap by about 0.05 eV.", "Within 0.3 eV of their bottom, the conduction bands have minima at the zone-boundary point k = (1, 0, −0.5) (one valley). Here k is in the reciprocal axes of the conventional cell. Valleys with a barrier of under 15 meV between them count as one.", "BoltzTraP2 interpolated the bands from 597 k-points that symmetry leaves distinct, and misses further points in and around the overlap by about 7 meV.", "If the real crystal has a gap, even HSE06 may leave it too narrow or closed, since the structure was relaxed without one, which can move the bonds that set it.", "The undoped crystal's own electrons and holes change the coefficient by 10 μV/K or more up to 10²¹ per cm³ at 300 K, up to 10²¹ at 600 K and up to 10²¹ at 900 K, and the second set's often at heavier doping and lower temperature too. Those values, of which some even have their sign reversed, hang on the overlap, and on giving electrons and holes the same relaxation time.", "The undoped values hang on the overlap, and the coefficient above all on the assumption that electrons and holes have the same relaxation time. At 300 and 600 K the two sets disagree even in its sign, so the bands alone don't settle it.", "No doping that was calculated gives the coefficient the carriers' own sign, so they have no power factor."]}, "run_times": {"this_property": ["r²SCAN+SOC single point with band energies, 10 runs (16 atoms, 288 k-points): from 51 s (bands at 12 k-points) to 85 s (bands at 100 k-points) on 16 vCPUs (Intel Xeon), summing to 12 min.", "Gaussian-process model of a hybrid's correction to the bands, 4 runs: 1 to 2 s each on 4 vCPUs (AMD EPYC), summing to 7 s.", "HSE06+SOC single point with band energies, 3 runs (16 atoms, 30 k-points, light settings): from 2.5 min (bands at 12 k-points) to 7.1 min (bands at 18 k-points) on 16 vCPUs (Intel Xeon), summing to 12 min.", "BoltzTraP2, band interpolation and Boltzmann transport (16 atoms, 11 bands, 597 irreducible k-points): 9 s on 4 vCPUs (AMD EPYC).", "BoltzTraP2, band interpolation and search for valleys (16 atoms, 11 bands, 597 irreducible k-points): 6 s on 4 vCPUs (AMD EPYC).", "Together these used 6.4 vCPU-hours."]}}